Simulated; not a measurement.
{"formula": "Sr6Bi2SbP", "space_group": "P2_1/c", "property": "electric field gradients and quadrupole couplings", "method": {"name": "r²SCAN+rVV10", "program": "dft", "known_error": "In our tests on 74 crystals, 83 quadrupole couplings of various elements lay typically 10% from the measured ones, and within 25% four times in five, though small ones can be far off."}, "notes": ["The gradients are for atoms at rest. Vzz is the tensor's principal value of largest size. A coupling is the size of eQVzz/h, for the isotope's tabulated quadrupole moment Q (Stone, IAEA, INDC(NDS)-0833, 2021, and for Bi arXiv:2503.19488). A site's number counts its element's sites in the structure's order. The gradients are calculated with harder PAW data than usual, which can change the gradients at elements other than Bi by about a tenth.", "Spin–orbit coupling is left out, which can move the gradients at and beside Bi and Sb. In our tests it moved some heavy elements' by next to nothing, and Bi's in Bi₂Se₃ by over half.", "The remaining notes are on the crystal's structure and ground state.", "Without spin–orbit coupling, the gap in r²SCAN+rVV10 of a compound of Pb, Bi or Po can be far wider than the real one, as it is in PbTe and Bi₂Te₃.", "With spin–orbit coupling a gap in r²SCAN+rVV10 is usually too narrow, so it needn't be nearer the real one than the gap without."], "caution": "Some of these results are doubtful; see the notes after them.", "values": {"sites": {"Sr1": {"Vzz_1e21_V_per_m2": -8.78, "asymmetry": 0.38, "isotope": "87Sr", "quadrupole_coupling_size_MHz": 64.8, "highest_NQR_line_MHz": 10.7}, "Sr2": {"Vzz_1e21_V_per_m2": -8.73, "asymmetry": 0.37, "isotope": "87Sr", "quadrupole_coupling_size_MHz": 64.4, "highest_NQR_line_MHz": 10.6}, "Sr3": {"Vzz_1e21_V_per_m2": 8.06, "asymmetry": 0.72, "isotope": "87Sr", "quadrupole_coupling_size_MHz": 59.5, "highest_NQR_line_MHz": 9.48}, "Bi": {"Vzz_1e21_V_per_m2": -13.3, "asymmetry": 0.51, "Vzz_axis": "at 17° to its shortest bond (to Sr)", "isotope": "209Bi", "quadrupole_coupling_size_MHz": 136, "highest_NQR_line_MHz": 22.1}, "Sb": {"Vzz_1e21_V_per_m2": 8.05, "asymmetry": 0.74, "isotope": "121Sb", "quadrupole_coupling_size_MHz": 106, "highest_NQR_line_MHz": 29.2}, "P": {"Vzz_1e21_V_per_m2": 1.63, "asymmetry": 0.85}}}, "structure": {"cell": {"a": 8.026, "b": 8.592, "c": 13.94, "beta": 124.91}, "sites": [["Sr", "4e", 0.1341, 0.182, 0.438], ["Sr", "4e", 0.2558, 0.7004, 0.4325], ["Sr", "4e", 0.3921, 0.0618, 0.2594], ["Bi", "4e", 0.2242, 0.0768, 0.7485], ["Sb", "2a", 0, 0, 0], ["P", "2d", 0.5, 0, 0.5]], "relaxed_in": "r²SCAN+rVV10", "starting_structure": "a calculated one from the Alexandria database"}, "ground_state": {"method": "r²SCAN+rVV10", "program": "dft", "energy_above_hull_meV_per_atom": 45, "magnetic_order": "none"}, "notes_on_the_results": {"notes": ["By Löwdin's projections, Bi's p orbital along the axis of Vzz holds 1.36 electrons, and the two across it 1.34 each on average. These counts move charge from anions to cations, so they compare only between sites with like neighbours, and to about 0.03 electron. In our tests an imbalance of under 0.2 electron followed the gradient poorly.", "Where the asymmetry is near 1, Vzz's sign and axis say little."]}, "run_times": {"this_property": ["r²SCAN+rVV10 single point with electric field gradients (20 atoms, 60 k-points, 800 eV cutoff): 62 s on 16 vCPUs (AMD EPYC).", "r²SCAN+rVV10 single point (20 atoms, 60 k-points): 34 s on 16 vCPUs (AMD EPYC).", "Together these used 26 vCPU-minutes."]}}